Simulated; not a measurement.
{"formula": "Pt2AlSn4", "space_group": "R-3m", "property": "relaxed structure and formation energy", "method": {"name": "r²SCAN", "program": "our DFT code", "known_error": "On alloys and other crystals with few anions or none in our tests, it missed measured formation enthalpies by 0.05 eV per atom and volumes by 1.5% on average. Its competing phases and elements may have used any of our builds. Put on one zero, their energies agreed within 0.13 meV per atom in nine of ten, but about one magnetic run in fifty ended in another state."}, "notes": ["A learned potential took the relaxation's first steps, and DFT finished it. No distortion of lower symmetry was looked for, except any that an order of spins or orbitals brings, so the crystal may be unstable against one.", "The values with spin–orbit coupling rest on a further run, with no atom moved. All the others leave it out. In our tests on six compounds, our DFT code and VASP differed by 0.01 eV per atom on average in the coupling's effect on the formation energy.", "The hull is built from a list of measured and predicted phases of these elements, in the same method. Most of those were relaxed by a learned potential and then loosely by DFT, which in a few left the potential's cell as it was.", "In our tests the cohesive energies of 22 transition metals missed by 0.4 eV per atom on average, and a compound carries its elements' errors in proportion.", "The states at the Fermi level are averaged over about 0.1 eV.", "A label such as Sn1 counts that element's sites, in the structure's order.", "The formation energy is relative to fcc Pt, fcc Al and grey Sn.", "Our list of phases has no other structure of this formula, so none was compared.", "r²SCAN puts grey tin, the reference for Sn, about 0.1 eV per atom too far below white tin, the metal (against the real difference in Mehl et al., arXiv:2010.07168). So a metal's formation energy can be about 0.1 eV too high for each Sn atom, as our fit to measured intermetallics also finds, with a wide scatter. That changes its energy above the hull only where elemental Sn is a competing phase."], "values": {"formation_energy_eV_per_atom": -0.421, "energy_above_hull_meV_per_atom": 87, "cohesive_energy_eV_per_atom": 4.42, "band_gap_eV": 0.0, "states_at_fermi_level_per_eV_per_atom": 0.23, "unenhanced_sommerfeld_coefficient_mJ_per_K2_per_mol_of_atoms": 0.55, "density_g_per_cm3": 9.66, "volume_Å3_per_atom": 21.89, "magnetic_order": "none", "formation_energy_with_spin_orbit_eV_per_atom": -0.404, "band_gap_with_spin_orbit_eV": 0.0, "states_at_fermi_level_with_spin_orbit_per_eV_per_atom": 0.23, "dimensions_of_bonding": 3, "is_polar": false, "nearest_neighbours_Å": {"Pt–Al": 2.51, "Pt–Sn": 2.75}, "neighbours": {"Pt": "1 Al at 2.51 Å and 7 Sn (3 at 2.75, 1 at 2.80 and 3 at 2.85 Å)", "Al": "2 Pt at 2.51 Å (180° apart) and 6 Sn at 2.93 Å", "Sn1": "4 Pt (3 at 2.75 and 1 at 2.80 Å) and 6 Sn (3 at 3.22 and 3 at 3.31 Å)", "Sn2": "3 Pt at 2.85 Å, 3 Al at 2.93 Å and 3 Sn at 3.31 Å"}, "lowest_mixture_of_other_formulas": [{"formula": "PtSn2", "space_group": "Fm-3m", "share_of_atoms": 0.571, "formation_energy_eV_per_atom": -0.438, "structure_is_from": "the Materials Project"}, {"formula": "Pt2Al3", "space_group": "P-3m1", "share_of_atoms": 0.238, "formation_energy_eV_per_atom": -1.083, "structure_is_from": "the Materials Project"}, {"formula": "Sn", "share_of_atoms": 0.191}], "energy_above_that_mixture_meV_per_atom": 87}, "structure": {"cell": {"a": 4.504, "c": 26.17}, "sites": [["Pt", "6c", 0, 0, 0.0961], ["Al", "3a", 0, 0, 0], ["Sn", "6c", 0, 0, 0.203], ["Sn", "6c", 0, 0, 0.3852]], "relaxed_in": "r²SCAN", "before_relaxation": {"source": "a calculated one from the Alexandria database", "space_group": "R-3m", "cell": {"a": 4.548, "c": 26.315}, "sites": [["Pt", "6c", 0, 0, 0.096], ["Al", "3a", 0, 0, 0], ["Sn", "6c", 0, 0, 0.2034], ["Sn", "6c", 0, 0, 0.3849]]}}, "notes_on_the_results": {"notes": ["No moments survive from a start with parallel spins."]}, "run_times": {"relaxation_and_ground_state": ["The learned potential PET-MAD, first guess at the structure, which DFT may not use (7 atoms): 14 s on 4 vCPUs (AMD EPYC).", "Our DFT code, r²SCAN single point, 4 runs (7 atoms): from 8 s (256 k-points, light settings) to 14 s (722 k-points) on 4 vCPUs (AMD EPYC), summing to 44 s.", "Our DFT code, r²SCAN relaxation, 2 runs (7 atoms): 9 s (338 k-points, 5 steps) and 10 s (722 k-points, 3 steps) on 16 vCPUs (AMD EPYC).", "Our DFT code, r²SCAN single point with band energies (7 atoms, 338 k-points, bands at 156 k-points): 11 s on 4 vCPUs (AMD EPYC).", "Our DFT code, r²SCAN single point with density of states (7 atoms, 196 k-points, 1,568-point k-mesh for the density of states): 8 s on 4 vCPUs (AMD EPYC).", "Our DFT code, r²SCAN+SOC single point with density of states (7 atoms, 196 k-points, 1,568-point k-mesh for the density of states): 13 s on 16 vCPUs (AMD EPYC).", "Together these used 14 vCPU-minutes."]}}